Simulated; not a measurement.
{"formula": "In4As3S", "space_group": "I-42m", "property": "optical response and colour of a metal", "method": {"name": "r²SCAN+rVV10", "program": "dft", "known_error": "In our tests on 21 metals, its reflectance near 633 nm missed the measured one by 4 percentage points in the median, but by 19 to 28 in copper, TiN and AuAl₂, and in an earlier test by 38 in VN."}, "notes": ["The spectrum is that of independent particles, without local fields or spin–orbit coupling. The free electrons' damping isn't calculated, but taken as 0.1 eV. The transitions between bands are smeared by 0.1 eV, and their lifetimes, which would smooth peaks and dips, are left out.", "A reflectance is a flat surface's at normal incidence, and the colour is that of its mirror reflection in daylight. They and ε are means over polarisations. The film is free-standing and has that mean ε, and the sunlight is AM1.5G. The sphere is far smaller than the wavelength, and a value for a range is a mean over photon energy.", "The lowest plasmon is taken as the first energy at which ε₁ rises through zero with an ε₂ under 2, or under 5 if that zero is sharp. The strongest peak of energy loss can lie far higher."], "values": {"unscreened_plasma_energy_of_free_electrons_eV": 3.38, "least_unscreened_plasma_energy_over_polarisations_eV": 3.15, "polarisation_of_plasmon_and_onset": "none, as they are those of the mean ε", "lowest_plasmon_eV": 1.23, "interband_onset_eV": null, "width_of_clear_window_above_plasmon_eV": 1.0, "reflectance_percent": {"450 nm": 35, "550 nm": 28, "633 nm": 22, "650 nm": 21}, "permittivity_at_633_nm": {"ε1": 7.5, "ε2": 0.47}, "interband_ε2": {"0.5 eV": 11, "0.75 eV": 2.5, "1 eV": 1.2, "1.25 eV": 0.78, "1.5 eV": 0.38, "2 eV": 0.35, "3 eV": 8.5, "5 eV": 10}, "colour_CIELAB": {"L*": 60, "a*": -4, "b*": -10, "C*": 11}, "sunlight_absorbed_by_an_opaque_piece_percent": 66, "daylight_through_a_10_nm_film_percent": 70, "width_of_hyperbolic_range_eV": 0.0, "absorption_of_a_small_sphere_in_water_um2_per_um3": {"400 to 700 nm": 4.5, "700 to 1350 nm": 14}, "mean_interband_ε2_from_800_to_2500_nm": 2.3}, "structure": {"cell": {"a": 6.129, "c": 12.191}, "sites": [["In", "8i", 0.2497, 0.2497, 0.375], ["As", "2a", 0, 0, 0], ["As", "4d", 0, 0.5, 0.25], ["S", "2b", 0, 0, 0.5]], "relaxed_in": "r²SCAN+rVV10", "starting_structure": "a calculated one from the Alexandria database"}, "ground_state": {"method": "r²SCAN+rVV10", "program": "dft", "energy_above_hull_meV_per_atom": 112, "magnetic_order": "none"}, "notes_on_the_results": {"notes": ["The free electrons' plasma energy is 3.38 eV (3.5 across c and 3.1 along c). With the transitions between bands, the lowest plasmon lies at 1.23 eV, where the mean ε₁ rises through zero and ε₂, with the free electrons' part, is 1.4.", "Up to 8 eV, the mean ε₂ of the transitions between bands has a local peak of 15 at 4.3 eV. It is already over 1 at 0.3 eV, the lowest energy that is looked at, so no onset is given. But it falls under 1 higher up. Counting only energies below 5 eV, it stays there longest from 1.12 eV, and that stretch ends at 2.23 eV. It stays under 1 from the plasmon up to 2.23 eV, which is a clear window of 1.00 eV.", "Between 0.5 and 5 eV, a small sphere of it in water absorbs with its most prominent peak at 1.05 eV, where its cross-section for each volume is 53 μm² per μm³ and ε is −3.5 + 2.1i for the polarisation that absorbs most. The sphere's plasmon needs ε₁ near −3.5 and a small ε₂.", "From 4.45 eV to 4.70 eV, ε₁ is negative for one polarisation and positive for another. But to count as hyperbolic it has to be larger in size than ε₂ in both, and no such range is 0.05 eV wide. Within that stretch it comes nearest at 4.59 eV, where ε is 2.0 + 14i across c and −1.9 + 13i along c."]}, "run_times": {"this_property": ["r²SCAN+rVV10 single point with independent-particle optics (8 atoms, 245 k-points, 63 empty bands): 16 min on 4 vCPUs (AMD EPYC)."]}}